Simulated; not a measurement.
{"formula": "SrCaZn2", "space_group": "P4/mmm", "property": "plasma frequency and Fermi velocity", "method": {"name": "r²SCAN", "program": "The DFT code and BoltzTraP2 26.3.1", "known_error": "In our tests on 28 metals, its plasma frequencies missed the measured ones by 13% in the median and were mostly too high, most of all in the magnets Fe and FeSn, at 1.7 and 2.6 times the measured."}, "notes": ["BoltzTraP2 interpolated the bands from 441 irreducible k-points. The sums over the Fermi surface are at 300 K, without spin–orbit coupling. The plasma frequency is Drude's, unscreened. All electrons are taken to have one mean free path λ, which isn't calculated. Correlations that make electrons heavier are left out."], "caution": "The crystal's structure or ground state is in some doubt; see the notes after the results.", "values": {"plasma_frequency_eV": 5.32, "rms_fermi_velocity_1e5_m_per_s": 7.06, "resistivity_times_mean_free_path_1e-16_ohm_m2": 13.2, "lowest_plasma_frequency_eV": 5.22, "highest_plasma_frequency_eV": 5.36, "resistivity_times_mean_free_path_along_best_axis_1e-16_ohm_m2": 13.1, "resistivity_times_mean_free_path_along_worst_axis_1e-16_ohm_m2": 13.2}, "structure": {"cell": {"a": 5.354, "c": 3.748}, "sites": [["Sr", "1a", 0, 0, 0], ["Ca", "1c", 0.5, 0.5, 0], ["Zn", "2e", 0, 0.5, 0.5]], "relaxed_in": "r²SCAN", "starting_structure": "a calculated one from the Alexandria database"}, "ground_state": {"method": "r²SCAN", "program": "dft", "energy_above_hull_meV_per_atom": 62, "magnetic_order": "none"}, "notes_on_the_results": {"notes": ["The plasma frequency is 5.36 eV in the ab plane and 5.22 along c, with a root mean square of 5.32. On their own k-mesh, these sums have 0.58 states per eV and atom at the Fermi level.", "The resistivity times λ is 13.2 × 10⁻¹⁶ Ω m² in the ab plane and 13.1 along c, with a harmonic mean of 13.2.", "The remaining notes are on the crystal's structure and ground state.", "Another structure of this formula, one from the Materials Project in space group Pmc2_1, lies 42 meV per atom below the crystal."]}, "run_times": {"this_property": ["r²SCAN single point with band energies, 5 runs (4 atoms, 432 k-points): from 13 s (bands at 80 k-points) to 33 s (bands at 320 k-points) on 4 vCPUs (Intel Xeon), summing to 2.0 min.", "BoltzTraP2, band interpolation and Boltzmann transport, 3 runs (4 atoms, 4 bands): from 10 s (80 irreducible k-points) to 12 s (441 irreducible k-points) on 4 vCPUs (AMD EPYC), summing to 32 s.", "Together these used 10 vCPU-minutes."]}}